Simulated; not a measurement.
{"formula": "CoPd12Zn3", "space_group": "P4/mmm", "property": "magnetocrystalline anisotropy and orbital moments", "method": {"name": "r²SCAN with spin–orbit coupling, in the projected form, by second variation, summed by tetrahedra", "program": "dft", "known_error": "On 20 ferromagnetic metals in our tests, given their measured structures and orders, it had the measured easy direction for 16 and the anisotropy constant within a factor of two for 10, but another order can reverse its sign. r²SCAN has no unique form for spins that can tilt. On 60 random magnets with small cells, in the DFT code but with smearing, older PAW data and coarser k-meshes, the spin–orbit part in its multicollinear form, which we trust less, differed from the projected form's by a median of 21%, and had the other sign for 6. In the projected form, second variation came within 10% of self-consistent runs for 56 of the 58 of those that had both."}, "notes": ["The anisotropy is for 0 K, and includes the dipolar energy. We haven't tested the orbital moments against measurements.", "An element's sites are numbered as they come in the structure.", "The remaining notes are on the crystal's structure and ground state.", "r²SCAN puts the magnetic metals Cr, Fe and Co too low in energy beside many of their compounds, so one that has been made can seem unstable, most of all where that element is among its competing phases.", "r²SCAN can give a metal moments that are too large, or that the real one lacks, and can choose the wrong order."], "structure": {"cell": {"a": 3.851, "c": 15.574}, "sites": [["Co", "1a", 0, 0, 0], ["Pd", "1c", 0.5, 0.5, 0], ["Pd", "1d", 0.5, 0.5, 0.5], ["Pd", "2h", 0.5, 0.5, 0.2482], ["Pd", "4i", 0, 0.5, 0.123], ["Pd", "4i", 0, 0.5, 0.3744], ["Zn", "1b", 0, 0, 0.5], ["Zn", "2g", 0, 0, 0.2502]], "relaxed_in": "r²SCAN", "starting_structure": "a calculated one from the Alexandria database"}, "values": {"anisotropy_constant_MJ_per_m3": 0.32, "anisotropy_energy_meV_per_magnetic_atom": 0.46, "easy_axis": "c", "direction_is_clear_of_the_k_point_error": true, "spin_magnetisation_T": 0.17, "orbital_moments_μB": {"spins along c": {"Co": 0.085, "Pd1": 0.04, "Pd3": 0.009, "Pd4": 0.017}, "spins along a": {"Co": 0.085, "Pd1": 0.032, "Pd3": 0.012, "Pd4": 0.014}}}, "ground_state": {"method": "r²SCAN", "program": "dft", "energy_above_hull_meV_per_atom": 43, "magnetic_order": "ferromagnetic", "kind_of_order_is_decided_in_this_method": false}, "notes_on_the_results": {"notes": ["Spin–orbit coupling is added to the collinear state by second variation. In r²SCAN the spin moments within atomic spheres are Co 2.31, Pd1 0.26, Pd3 0.08, Pd4 0.18 μB.", "The easy axis is c. Spins at right angles to it, along a, cost 0.46 meV per magnetic atom more, so K = 0.319 MJ/m³, to within about 0.051 from the k-points and how they are summed.", "In meV per magnetic atom, the energy along a less that along c is made of +0.55 from spin–orbit coupling in second variation with smearing, −0.06 from removing the smearing and −0.03 from the dipolar fields between the atoms (without a sample's shape). Half the change in each element's spin–orbit energy is Co +0.02, Pd +0.50, Zn +0.00. That splits what two elements cause together equally between them, and would add up to the first part if second order were exact.", "Orbital moments are means over a site's atoms, projected on orthogonalised (Löwdin) atomic orbitals, in second variation, and positive where parallel to the atom's spin.", "The anisotropy field 2|K|/M would be 4.8 T and the hardness 3.81, but no field, magnetic hardness or energy product is given as a value where μ₀M is under 0.2 T.", "The dipolar part is summed over the spin density of the run without spin–orbit coupling. It leaves out each atom's field on itself, taking an atom to be all the points that lie nearest to it.", "In its projected form, r²SCAN sees the spin density only along the direction that is being tested, so a tilt of the spins away from that direction has no exchange field.", "The finest k-mesh has 1,600 points. The directions' energies are summed on it by tetrahedra, which have no smearing but converge more slowly with the k-mesh. The density, the spin and orbital moments and the elements' shares have a Gaussian smearing of 0.1 eV. The PAW data and the cutoff, of 561 eV, are the defaults of the DFT code."]}, "run_times": {"this_property": ["r²SCAN single point (16 atoms, 200 k-points, spin-polarised): 61 s on 8 vCPUs (Intel Xeon).", "NumPy and SciPy, dipolar sum over the spin density: 11 s on 8 vCPUs (Intel Xeon).", "r²SCAN single point with force-theorem magnetic anisotropy, continued from the converged state (16 atoms, 200 k-points, 1,600-point k-mesh for the non-self-consistent bands, spin-polarised): 6.8 min on 8 vCPUs (Intel Xeon).", "Together these used 64 vCPU-minutes."]}}